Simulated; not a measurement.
{"formula": "Hf3Ni20B6", "space_group": "Fm-3m", "property": "plasma frequency and Fermi velocity", "method": {"name": "r²SCAN", "program": "The DFT code and BoltzTraP2 26.3.1", "known_error": "In our tests on 28 metals, its plasma frequencies missed the measured ones by 13% in the median and were mostly too high, most of all in the magnets Fe and FeSn, at 1.7 and 2.6 times the measured."}, "notes": ["BoltzTraP2 interpolated the bands from 3276 irreducible k-points. The sums over the Fermi surface are at 300 K, without spin–orbit coupling. The plasma frequency is Drude's, unscreened. All electrons are taken to have one mean free path λ, which isn't calculated. Correlations that make electrons heavier are left out."], "structure": {"cell": {"a": 10.573}, "sites": [["Hf", "4a", 0, 0, 0], ["Hf", "8c", 0.25, 0.25, 0.25], ["Ni", "32f", 0.386, 0.386, 0.386], ["Ni", "48h", 0, 0.1724, 0.1724], ["B", "24e", 0.2671, 0, 0]], "relaxed_in": "r²SCAN", "starting_structure": "a calculated one from the Materials Project"}, "values": {"plasma_frequency_eV": 2.55, "rms_fermi_velocity_1e5_m_per_s": 1.95, "resistivity_times_mean_free_path_1e-16_ohm_m2": 16.0}, "ground_state": {"method": "r²SCAN", "program": "dft", "energy_above_hull_meV_per_atom": 0, "magnetic_order": "none"}, "notes_on_the_results": {"notes": ["On their own k-mesh, these sums have 0.67 states per eV and atom at the Fermi level."]}, "run_times": {"this_property": ["r²SCAN single point with band energies, 23 runs (29 atoms, 6×6×6 k-mesh): from 15 s (bands at 20 k-points) to 2.3 min (bands at 227 k-points) on 16 vCPUs (AMD EPYC), summing to 30 min.", "BoltzTraP2, band interpolation and Boltzmann transport, 6 runs (29 atoms, 10 bands): from 4 s (73 irreducible k-points) to 25 s (1,240 irreducible k-points) on 4 vCPUs (AMD EPYC), summing to 54 s.", "BoltzTraP2, band interpolation and Boltzmann transport (29 atoms, 10 bands, 3,276 irreducible k-points): 2.5 min on 32 vCPUs (AMD EPYC).", "Together these used 9.4 vCPU-hours."]}}